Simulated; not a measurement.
{"formula": "C18H9Cl2N3O3", "space_group": "P-1", "property": "band gap", "method": {"name": "HSE06, without phonons or spin–orbit coupling, but for the values that name the coupling", "program": "dft", "known_error": ""}, "notes": ["Coordinates of k are in the reciprocal axes of the conventional cell."], "values": {"band_gap_eV": 3.92, "gap_type": "indirect", "valence_top_at": "zone-boundary point k = (0.5, 0, −0.5)", "conduction_bottom_at": "zone-boundary point k = (0, 0, 0.5)", "least_direct_gap_eV": 3.98, "least_direct_gap_at": "zone-boundary point k = (0.5, 0, −0.5)", "band_gap_with_spin_orbit_eV": 3.92}, "structure": {"cell": {"a": 7.239, "b": 8.989, "c": 12.629, "alpha": 72.92, "beta": 87.84, "gamma": 82.33}, "sites": [["C", "2i", 0.0423, 0.2325, 0.0648], ["C", "2i", 0.0515, 0.385, 0.8715], ["C", "2i", 0.0529, 0.6453, 0.6291], ["C", "2i", 0.1096, 0.6661, 0.152], ["C", "2i", 0.119, 0.8213, 0.9583], ["C", "2i", 0.1249, 0.3362, 0.9787], ["C", "2i", 0.1371, 0.7744, 0.5455], ["C", "2i", 0.1414, 0.7758, 0.4349], ["C", "2i", 0.1789, 0.49, 0.7978], ["C", "2i", 0.1926, 0.7703, 0.0648], ["C", "2i", 0.2035, 0.8939, 0.5762], ["C", "2i", 0.2146, 0.8949, 0.3549], ["C", "2i", 0.2628, 0.4261, 0.6993], ["C", "2i", 0.2755, 0.0144, 0.4967], ["C", "2i", 0.2752, 0.2555, 0.7239], ["C", "2i", 0.2812, 0.0132, 0.387], ["C", "2i", 0.3258, 0.501, 0.8814], ["C", "2i", 0.4453, 0.478, 0.6597], ["H", "2i", 0.0985, 0.3456, 0.3799], ["H", "2i", 0.0997, 0.1951, 0.1476], ["H", "2i", 0.0891, 0.6824, 0.4115], ["H", "2i", 0.1707, 0.6269, 0.2342], ["H", "2i", 0.1882, 0.9021, 0.893], ["H", "2i", 0.2004, 0.8939, 0.6619], ["H", "2i", 0.2209, 0.8965, 0.2688], ["H", "2i", 0.3279, 0.1079, 0.5198], ["H", "2i", 0.3632, 0.3964, 0.0499], ["O", "2i", 0.0995, 0.6412, 0.7383], ["O", "2i", 0.1229, 0.4925, 0.6183], ["O", "2i", 0.4539, 0.58, 0.8575], ["N", "2i", 0.2774, 0.122, 0.7418], ["N", "2i", 0.2832, 0.4084, 0.982], ["N", "2i", 0.4138, 0.4842, 0.3761], ["Cl", "2i", 0.3751, 0.1627, 0.289], ["Cl", "2i", 0.3922, 0.8425, 0.0902]], "relaxed_in": "r²SCAN+rVV10", "starting_structure": "a measured one from the Crystallography Open Database"}, "ground_state": {"method": "r²SCAN+rVV10", "program": "dft", "energy_above_hull_meV_per_atom": 383, "band_gap_eV": 3.09, "magnetic_order": "none"}, "notes_on_the_results": {"notes": ["Spin–orbit coupling doesn't change the gap in r²SCAN on this structure, and so is taken not to change HSE06's."]}, "run_times": {"this_property": ["HSE06 single point with band energies (70 atoms, 8 k-points, bands at 4 k-points): 31 s on 32 vCPUs (Intel Xeon).", "r²SCAN single point, 2 runs (70 atoms): 11 s (18 k-points) and 39 s (60 k-points) on 16 vCPUs (Intel Xeon).", "r²SCAN single point with band energies, 2 runs (70 atoms, 18 k-points): 41 s (bands at 29 k-points) and 90 s (bands at 70 k-points) on 16 vCPUs (Intel Xeon).", "r²SCAN+SOC single point with band energies (70 atoms, 18 k-points, with a search for the band edges over many further k-points): 36 s on 16 vCPUs (Intel Xeon).", "Together these used 74 vCPU-minutes.", "Of these, the runs added for a study of the band edges with spin–orbit coupling (methods run: r²SCAN, r²SCAN+SOC) used 58 vCPU-minutes.", "A calculation may also rest on runs that weren't added for it."]}}